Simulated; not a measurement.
{"formula": "Y3Ru4Ga4", "space_group": "I-43m", "property": "electric field gradients and quadrupole couplings", "method": {"name": "r²SCAN", "program": "dft", "known_error": "In our tests on 74 crystals, 83 quadrupole couplings of various elements lay typically 10% from the measured ones, and within 25% four times in five, though small ones can be far off."}, "notes": ["The gradients are for atoms at rest. Vzz is the tensor's principal value of largest size. A coupling is the size of eQVzz/h, for the isotope's tabulated quadrupole moment Q (Stone, IAEA, INDC(NDS)-0833, 2021)."], "caution": "Some of these results are doubtful; see the notes after them.", "structure": {"cell": {"a": 7.544}, "sites": [["Y", "6b", 0, 0.5, 0.5], ["Ru", "8c", 0.1263, 0.1263, 0.1263], ["Ga", "8c", 0.3077, 0.3077, 0.3077]], "relaxed_in": "r²SCAN", "starting_structure": "a calculated one from the Alexandria database"}, "values": {"sites": {"Y": {"Vzz_1e21_V_per_m2": -13.4, "asymmetry": 0.0}, "Ru": {"Vzz_1e21_V_per_m2": -4.37, "asymmetry": 0.0, "isotope": "101Ru", "quadrupole_coupling_size_MHz": 48.6, "highest_NQR_line_MHz": 14.6}, "Ga": {"Vzz_1e21_V_per_m2": -8.39, "asymmetry": 0.0, "Vzz_axis": "along ⟨111⟩ (towards a neighbouring Ru)", "isotope": "69Ga", "quadrupole_coupling_size_MHz": 34.7, "highest_NQR_line_MHz": 17.3}}}, "ground_state": {"method": "r²SCAN", "program": "dft", "energy_above_hull_meV_per_atom": 73, "magnetic_order": "none"}, "notes_on_the_results": {"notes": ["Among the atoms of Ga, Vzz lies along 4 different directions.", "By Löwdin's projections, Ga's p orbital along the axis of Vzz holds 0.77 electrons, and the two across it 0.80 each on average. These counts move charge from anions to cations, so they compare only between sites with like neighbours, and to about 0.03 electron. In our tests an imbalance of under 0.2 electron followed the gradient poorly.", "At Y and Ru, a coarser mesh of k-points may change the gradient by up to a quarter, or by 0.04 × 10²¹ V/m² where it is small."]}, "run_times": {"this_property": ["r²SCAN single point with electric field gradients, 2 runs (11 atoms): 21 s (8×8×8 k-mesh) and 27 s (10×10×10 k-mesh) on 4 vCPUs.", "r²SCAN single point (11 atoms, 8×8×8 k-mesh): 29 s on 4 vCPUs (Intel Xeon).", "Together these used 5.1 vCPU-minutes."]}}